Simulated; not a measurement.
{"material": "amorphous Al₆₆Hf₂₈Si₆ oxynitride with 18% N", "family": "amorphous high-κ oxides", "design": {"base": "Al", "second": "Si", "second_percent": 6, "third": "Hf", "third_percent": 28, "fourth": null, "fourth_percent": 0, "nitrogen": 18}, "nominal_atomic_percent": {"Al": 26.07, "Hf": 11.06, "N": 10.89, "O": 49.62, "Si": 2.37}, "method": "One cell of this glass, which learned potentials quenched from the melt and DFT then relaxed. One cell's values scatter about the glass's. Springs kept the hot anions from pairing. So fast a quench leaves more disorder than a real glass has, and the composition may really crystallise or unmix. VASP then calculated the cells in r²SCAN+rVV10 at one k-point, without spin. A cell counts as relaxed if no force is over 0.15 eV/Å. A learned potential proposes how the ions follow a strain or a field, and directions in which it slides are pinned. That can leave one cell's modulus a fifth too high. The moduli are Voigt's averages, an upper bound. Neighbours are counted within 1.32 times the cation's usual distance to its three nearest anions, and their means are over the cations. The mean bond length averages each kind of bond's median. The formation energy is from the elements' crystals and molecules, whose runs had their own cutoff and k-meshes, with no correction. The electrons' responses are plain r²SCAN's. The spectrum is of independent electrons on a finer mesh, with the empty bands raised by HSE06's shift. Tauc's line is fitted where α is 30,000 to 200,000 per cm, and no gap is given where it ends well below the cells' lowest transitions. The index is at 633 nm, from ε∞ in a finite field, with that spectrum's dispersion.", "check_against_measurements": {"summary": "Against measurements on dense films and bulk glasses of oxides and oxynitrides, this method's mean error, and its root-mean-square error in a change, were: density 1% low and 5% (45 cases); Young's modulus 18% low and 21% (29 cases); index 1% high and 3% (34 cases); dielectric constant κ 3% low and 37% (76 cases); Tauc gap 13% low and 23% (31 cases, and 1 with no value). Over amorphous materials of all sorts, they were 1% high and 2% for 50 bond lengths, and 1% high and 13% for 53 coordination numbers. No formation energy or thermal conductivity was compared.", "properties": {"density": {"bar": "met", "least_change_taken_as_resolved": "12%"}, "Young's modulus": {"bar": "missed, with an error in a change of 21% (23% among films), against a bar of 11% and 64% for predicting no change", "least_change_taken_as_resolved": "26%"}, "refractive index": {"bar": "missed, with an error in a change of 4.1% among films, against a bar of 3.5% and 19% for predicting no change", "least_change_taken_as_resolved": "7%"}, "dielectric constant κ": {"bar": "missed, with an error in a change of 37% (45% among films), against a bar of 15% and 90% for predicting no change", "least_change_taken_as_resolved": "57%"}, "Tauc gap": {"bar": "missed, with an error in a change of 23%, against a bar of 9% and 39% for predicting no change", "least_change_taken_as_resolved": "26%"}, "mean bond length": {"bar": "missed, with an error in a change of 2.7% among films, against a bar of 2% and 22% for predicting no change", "least_change_taken_as_resolved": "4%"}, "mean coordination number": {"bar": "missed, with an error in a change of 13% (15% among films), against a bar of 10% and 69% for predicting no change", "least_change_taken_as_resolved": "17%"}}}, "atoms_in_the_cell": {"Al": 27, "Hf": 11, "N": 11, "O": 50, "Si": 2}, "density_g_per_cm3": 5.301, "youngs_modulus_gpa": 135.586, "mean_coordination": 4.8, "mean_bond_length_angstrom": 1.918, "formation_energy_ev_per_atom": -2.936, "static_dielectric_constant": 11.933, "refractive_index": 1.911, "tauc_gap_ev": 4.345, "bulk_modulus_gpa": 116.653, "shear_modulus_gpa": 51.898, "electronic_dielectric_constant": 3.552, "hse06_gap_between_levels_at_gamma_ev": 3.89, "failures": [], "structure_from_the_learned_potential": {"cubic_cell_side_angstrom": 10.516, "positions_angstrom": {"Al": [[3.781, 9.694, 6.634], [4.803, 1.863, 6.638], [8.049, 3.174, 4.472], [7.882, 0.58, 10.466], [6.495, 7.907, 7.171], [6.652, 1.166, 2.745], [4.625, 10.286, 1.042], [1.641, 5.605, 9.844], [3.226, 0.68, 9.293], [10.098, 7.677, 4.724], [1.633, 6.425, 2.283], [6.573, 4.463, 7.205], [7.603, 6.105, 4.661], [5.415, 2.666, 9.479], [8.08, 3.054, 9.608], [2.515, 3.14, 9.179], [0.662, 4.29, 7.213], [2.752, 3.954, 5.703], [0.008, 1.436, 8.557], [7.534, 0.459, 5.647], [8.913, 5.876, 8.886], [4.97, 3.28, 4.057], [3.14, 9.087, 3.325], [6.081, 10.284, 8.531], [2.756, 0.982, 4.492], [0.648, 9.903, 6.006], [10.46, 2.224, 5.712]], "Hf": [[4.323, 6.6, 5.721], [7.101, 8.089, 0.005], [3.229, 3.989, 1.216], [1.604, 8.512, 0.107], [4.512, 6.418, 9.315], [9.153, 8.998, 7.93], [5.059, 6.979, 2.369], [10.395, 3.449, 1.646], [1.422, 7.513, 7.547], [7.282, 5.06, 1.183], [0.427, 10.325, 2.412]], "N": [[0.806, 4.009, 5.344], [4.413, 0.437, 7.837], [2.637, 7.244, 9.215], [8.826, 1.728, 5.225], [3.404, 4.788, 9.824], [7.27, 9.696, 7.091], [3.826, 2.199, 10.197], [3.67, 2.391, 5.176], [10.309, 8.18, 6.453], [5.765, 6.422, 0.488], [9.248, 4.201, 3.287]], "O": [[6.079, 10.118, 10.481], [6.71, 5.815, 3.056], [0.222, 5.582, 8.405], [8.368, 6.428, 0.024], [4.639, 8.23, 6.845], [8.398, 9.514, 9.823], [8.432, 7.785, 4.038], [2.099, 9.338, 6.98], [0.583, 6.403, 3.76], [9.155, 9.42, 2.141], [3.284, 9.851, 10.401], [10.199, 0.156, 7.401], [1.53, 4.425, 2.335], [9.237, 1.665, 9.72], [3.34, 6.07, 1.824], [5.865, 8.259, 8.916], [1.724, 1.473, 8.843], [4.31, 4.73, 5.002], [3.809, 7.489, 4.04], [0.654, 10.167, 0.474], [3.601, 9.987, 4.915], [5.483, 5.84, 7.607], [5.033, 0.897, 2.271], [6.83, 1.526, 9.173], [9.326, 5.923, 5.313], [8.015, 4.385, 8.337], [10.303, 2.81, 7.462], [7.199, 4.441, 5.531], [1.193, 3.773, 10.324], [0.354, 9.29, 4.308], [6.494, 3.707, 10.41], [2.402, 0.223, 2.942], [7.789, 1.337, 1.468], [7.269, 10.256, 3.877], [4.653, 3.818, 2.436], [8.07, 7.175, 8.025], [1.782, 8.303, 2.246], [6.42, 7.038, 5.565], [1.225, 1.023, 5.428], [0.899, 6.507, 0.657], [0.147, 1.742, 2.413], [5.402, 3.192, 7.724], [4.365, 8.836, 2.029], [2.448, 6.162, 6.386], [6.85, 8.326, 2.036], [6.123, 1.411, 5.711], [0.208, 8.253, 9.102], [8.91, 4.013, 0.371], [6.621, 2.751, 3.547], [2.35, 3.753, 7.483]], "Si": [[7.943, 8.992, 3.059], [10.323, 5.014, 4.343]]}}, "structure_relaxed_by_dft": {"cubic_cell_side_angstrom": 10.507, "positions_angstrom": {"Al": [[3.772, 9.68, 6.642], [4.801, 1.866, 6.622], [8.046, 3.176, 4.457], [7.889, 0.582, 10.467], [6.491, 7.885, 7.167], [6.653, 1.168, 2.753], [4.617, 10.277, 1.06], [1.636, 5.604, 9.837], [3.221, 0.684, 9.296], [10.099, 7.663, 4.719], [1.626, 6.41, 2.276], [6.581, 4.455, 7.188], [7.597, 6.112, 4.65], [5.413, 2.66, 9.462], [8.068, 3.055, 9.593], [2.52, 3.147, 9.167], [0.655, 4.283, 7.202], [2.751, 3.961, 5.699], [0.012, 1.432, 8.557], [7.526, 0.463, 5.643], [8.901, 5.869, 8.886], [4.973, 3.282, 4.038], [3.128, 9.065, 3.327], [6.08, 10.252, 8.537], [2.757, 0.973, 4.482], [0.647, 9.888, 6.005], [10.454, 2.211, 5.707]], "Hf": [[4.316, 6.587, 5.723], [7.093, 8.087, 0.033], [3.23, 3.99, 1.203], [1.588, 8.491, 0.11], [4.508, 6.428, 9.295], [9.139, 8.982, 7.926], [5.042, 6.961, 2.379], [10.388, 3.447, 1.619], [1.415, 7.5, 7.547], [7.265, 5.043, 1.19], [0.422, 10.316, 2.404]], "N": [[0.806, 3.998, 5.333], [4.415, 0.444, 7.834], [2.627, 7.251, 9.219], [8.824, 1.722, 5.2], [3.396, 4.8, 9.8], [7.257, 9.684, 7.081], [3.825, 2.207, 10.188], [3.668, 2.393, 5.154], [10.305, 8.175, 6.445], [5.757, 6.425, 0.489], [9.237, 4.204, 3.267]], "O": [[6.072, 10.111, 10.489], [6.705, 5.821, 3.057], [0.22, 5.575, 8.394], [8.356, 6.427, 0.027], [4.621, 8.207, 6.868], [8.387, 9.513, 9.81], [8.427, 7.784, 4.052], [2.093, 9.329, 6.985], [0.59, 6.394, 3.755], [9.14, 9.402, 2.132], [3.28, 9.846, 10.406], [10.187, 0.151, 7.401], [1.527, 4.415, 2.338], [9.239, 1.678, 9.725], [3.322, 6.07, 1.798], [5.876, 8.256, 8.914], [1.724, 1.476, 8.842], [4.317, 4.725, 4.998], [3.777, 7.465, 4.043], [0.648, 10.167, 0.466], [3.593, 9.964, 4.918], [5.497, 5.836, 7.595], [5.028, 0.904, 2.288], [6.84, 1.528, 9.177], [9.322, 5.916, 5.302], [8.016, 4.379, 8.318], [10.302, 2.797, 7.452], [7.2, 4.444, 5.516], [1.194, 3.775, 10.316], [0.365, 9.277, 4.298], [6.476, 3.724, 10.379], [2.402, 0.213, 2.931], [7.8, 1.336, 1.483], [7.26, 10.251, 3.875], [4.677, 3.873, 2.422], [8.065, 7.158, 8.0], [1.771, 8.29, 2.239], [6.405, 7.042, 5.551], [1.232, 1.016, 5.429], [0.878, 6.493, 0.656], [0.185, 1.752, 2.404], [5.406, 3.189, 7.709], [4.359, 8.824, 2.038], [2.442, 6.132, 6.397], [6.827, 8.319, 2.058], [6.12, 1.425, 5.689], [0.192, 8.225, 9.094], [8.891, 4.02, 0.367], [6.622, 2.766, 3.524], [2.344, 3.739, 7.471]], "Si": [[7.929, 8.981, 3.065], [10.318, 4.999, 4.33]]}}, "run_times": ["melt and quench on the learned potential PET-MAD-S 1.6 (with VASP's single points, to correct its pressure), 6 runs (99 to 101 atoms): 5,499 to 7,587 s each on 4 vCPUs (AMD EPYC).", "r²SCAN+rVV10 relaxation in VASP, 6 runs (99 to 101 atoms): 293 to 428 s each on 16 vCPUs (AMD EPYC, Intel Xeon).", "r²SCAN response to a field in VASP, 4 runs (99 to 101 atoms): 444 to 823 s each on 16 vCPUs (AMD EPYC, Intel Xeon).", "r²SCAN+rVV10 force constants in VASP, 4 runs (99 to 101 atoms): 504 to 853 s each on 16 vCPUs (AMD EPYC, Intel Xeon).", "r²SCAN+rVV10 elastic constants in VASP, 6 runs (99 to 101 atoms): 667 to 1,095 s each on 16 vCPUs (AMD EPYC, Intel Xeon).", "HSE06 levels in VASP, 4 runs (99 to 101 atoms): 128 to 161 s each on 16 vCPUs (AMD EPYC).", "r²SCAN optical spectrum in VASP, 4 runs (99 to 101 atoms): 448 to 863 s each on 16 vCPUs (AMD EPYC, Intel Xeon)."]}